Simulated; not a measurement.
{"formula": "MgSiAsP", "space_group": "I2_12_12_1", "property": "point defect", "of": {"defect": "As on P's site"}, "method": {"name": "r²SCAN supercell at one k-point, searched from several starting structures in PBEsol, corrected for its size, and set against HSE06's band edges", "program": "VASP 6.6.1, with our DFT code for the band edges and the permittivity, and pydefect 0.10.1 for the correction"}, "notes": ["Charges from +2 to −2 were calculated, in a supercell of 48 atoms whose images lie 10.6 Å apart. There, at one mean-value k-point, away from Γ, VASP relaxed 16 defect structures with PBEsol, and then, with r²SCAN, the best at each charge that the defect held. A relaxation stops, often at its first step in the second functional, once it is predicted to gain under 4 meV more in the first or 8 meV in the second, and that gain is counted. One that runs out of steps may have up to 50 meV left. The size correction (after Kumagai and Oba) uses a static permittivity of 10.3 to 10.7 by axis.", "The remaining notes are on the crystal's structure and ground state.", "The gap in r²SCAN is typically 20 to 30% too narrow, by our tests."], "caution": "Some of these results are doubtful; see the notes after them.", "structure": {"cell": {"a": 5.78, "b": 5.853, "c": 10.44}, "sites": [["Mg", "4c", 0, 0.25, 0.1172], ["Si", "4c", 0, 0.25, 0.621], ["As", "4a", 0.2838, 0, 0.25], ["P", "4b", 0.25, 0.5452, 0]], "relaxed_in": "r²SCAN", "starting_structure": "a calculated one, made by putting other elements into a structure from the Materials Project or the Crystallography Open Database and relaxing it with the learned potential PET-OMat"}, "values": {"host_band_gap_eV": 1.89, "stable_charges": [0], "transition_levels": [], "formation_energy_with_fermi_level_at_valence_band_top_eV": {"+2": 0.62, "+1": 0.26, "0": 0.0}, "formation_energy_with_fermi_level_in_mid_gap_eV": 0.0, "growth_for_these_energies": {"favours_the_defect": "most", "chemical_potentials_from_elements_at_0_K_eV": {"As": -0.04, "P": -0.26}, "in_equilibrium_with": ["solid MgSiAs₂ from the Materials Project", "solid MgSiP₂ from the Materials Project"]}}, "ground_state": {"method": "r²SCAN", "program": "our DFT code", "energy_above_hull_meV_per_atom": 5, "magnetic_order": "none"}, "notes_on_the_results": {"notes": ["Aligned by the mean electrostatic potential, HSE06's valence-band top lies 0.27 eV below r²SCAN's, and its conduction-band bottom 0.06 eV above r²SCAN's, whose gap is 1.56 eV with the supercell's settings. Unless it is said below, a deep level stays put while those edges move, so its depth changes by that edge's shift.", "The defect is neutral at every Fermi level, with no level in the gap. No positive state was found to be stable in the gap (though the crossing (+1/0) lies only 0.26 eV inside the valence band).", "At a charge of 0, it has 2 Si at 2.35 Å and 2 Mg at 2.62 Å, where P had 2 Si at 2.26 Å and 2 Mg at 2.56 Å.", "At a charge of +2 it or the atoms near it can rearrange, but the best such structure that was found misses being stable by 0.62 eV where it comes nearest: it has 2 Si at 2.37 to 2.44 Å, 1 P at 2.50 Å and 1 Mg at 2.70 Å, where P had 2 Si at 2.26 Å and 2 Mg at 2.56 Å (of which 1 Mg is now 3.41 Å away), and lies 0.7 Å off the site.", "These energies put the crystal 5 meV per atom above its competing phases of other formulas, which is within the functional's error, so it is taken as level with them, which narrows the chemical potentials' range or fixes them.", "At a charge of +1, where it isn't stable, the last carriers may be the band's own, which only so small a cell holds near the defect. An electron that might trap itself beside it wasn't sought. Only the nearest neighbours are listed, so longer bonds may be left out."], "on_the_method": {"known_error": "This sort of defect wasn't checked systematically, but donors' levels deeper than 0.1 eV were 0.4 eV from measured ones on average, and anion vacancies' 0.6 eV; formation energies were 0.5 eV off for Schottky and Frenkel pairs, nearly all in halides, and a like calculation of neutral oxygen vacancies was 0.8 eV off."}}, "run_times": {"this_property": ["Our DFT code, r²SCAN single point (8 atoms, 72 k-points): 10 s on 4 vCPUs (AMD EPYC).", "Our DFT code, HSE06 single point with band energies (8 atoms, 4×4×4 k-mesh, bands at 3 k-points): 42 s on 16 vCPUs (AMD EPYC).", "Our DFT code, r²SCAN single point with band energies (8 atoms, 5×5×5 k-mesh, bands at 4 k-points): 11 s on 4 vCPUs (AMD EPYC).", "Our DFT code, r²SCAN DFPT Γ-point phonons, permittivity and Born charges with their ground state (8 atoms, 96 k-points, further k-points of its own for the field's response): 31 s on 16 vCPUs (AMD EPYC).", "pydefect, finite-size charge corrections, 15 runs: 2 to 3 s each on 4 vCPUs (AMD EPYC), summing to 31 s.", "Its runs, timed or not, include those on the perfect crystal, and any on an element, but not those behind its hull of competing phases."]}}